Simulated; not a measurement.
{"formula": "YBO3", "space_group": "Cmcm", "property": "surface energy and band edges", "of": {"face": "(1 0 0)", "terminations": ["YBO3, with O at 1.23 Å beneath it as cut", "O, with B at 0.13 Å beneath it as cut"]}, "method": {"name": "r²SCAN on a slab, with HSE06 for the band edges that are marked so", "program": "dft", "known_error": "In our tests on ten faces, ionisation energies were on average 0.4 eV off in HSE06 and 0.8 in r²SCAN, and up to 1.1 and 1.7 too low (MgO), and seven faces' affinities 0.3 and 0.4 eV off on average, and up to 0.9 and 1.2; the surface energy is untested."}, "notes": ["The band edges are the crystal's own, and leave out the face's states in the gap, which either side may hold.", "The cut breaks 13.9 Y–O (2.44 to 2.46 Å) and 6.9 B–O (1.50 to 1.51 Å) bonds per nm², for the two new faces together.", "The slab's two sides differ, so its energy and stress are their means, and any pair of numbers is in the order of the terminations.", "The slab is bare and stoichiometric. A learned potential (PET-OMat) chose its cut and starting positions, from which r²SCAN relaxed it, with its middle held. A reconstruction may have been missed.", "The remaining notes are on the crystal's structure and ground state.", "The gap in r²SCAN is typically 20 to 30% too narrow, by our tests."], "caution": "Some of these results are doubtful; see the notes after them.", "structure": {"cell": {"a": 11.34, "b": 6.538, "c": 8.821}, "sites": [["Y", "4a", 0, 0, 0], ["Y", "8e", 0.3296, 0, 0], ["B", "4c", 0, 0.4241, 0.25], ["B", "8g", 0.1204, 0.7862, 0.25], ["O", "4c", 0, 0.8818, 0.25], ["O", "8f", 0, 0.3156, 0.1066], ["O", "8g", 0.1085, 0.5568, 0.25], ["O", "16h", 0.1751, 0.1587, 0.6084]], "relaxed_in": "r²SCAN", "starting_structure": "a calculated one from the Materials Project", "slab": {"atoms": 90, "thickness_A": 17.0, "surface_cell": {"a": 6.54, "b": 8.82, "gamma": 90.0}}}, "values": {"mean_surface_energy_J_per_m2": 0.81, "ionisation_energy_eV": [6.47, 6.48], "electron_affinity_eV": [0.59, 0.6], "ionisation_energy_hse06_eV": [7.24, 7.25], "electron_affinity_hse06_eV": [0.16, 0.17], "filled_surface_states_above_valence_top_eV": 0.28, "empty_surface_states_below_conduction_bottom_eV": 0.23, "mean_tensile_surface_stress_averaged_over_directions_N_per_m": 0.5, "outer_atoms_move_out_from_slab_middle_A": [{"Y": -0.18, "B": -0.34, "O": {"least": -0.1, "greatest": 0.03}}, {"O": 0.01}]}, "ground_state": {"method": "r²SCAN", "program": "dft", "energy_above_hull_meV_per_atom": 0, "magnetic_order": "none"}, "notes_on_the_results": {"notes": ["The lowest of the face's empty states lies only 0.83 eV under the lower of the two vacuum levels. If it's on that side, it may reach well outside the face."]}, "run_times": {"this_property": ["The learned potential PET-OMat, first guess at the structure, which DFT may not use (30 atoms): 10 s on 4 vCPUs (AMD EPYC).", "The learned potential PET-OMat, screening and relaxations of candidate slabs, 3 runs (at most 128 atoms): from 2.7 min (1 face) to 13 min (12 faces) on 16 vCPUs, summing to 18 min.", "r²SCAN relaxation in a fixed cell, 6 runs (cell with vacuum): from 21 s (60 atoms, 6 k-points, 6 steps) to 96 s (180 atoms, 4 k-points, 6 steps) on 16 vCPUs (AMD EPYC), summing to 4.7 min.", "r²SCAN single point, 8 runs (cell with vacuum): from 22 s (60 atoms, 12 k-points) to 94 s (180 atoms, 6 k-points) on 16 vCPUs (AMD EPYC), summing to 5.5 min.", "r²SCAN single point, 5 runs: from 27 s (30 atoms, 48 k-points) to 57 s (60 atoms, 4 k-points, cell with vacuum) on 4 vCPUs (AMD EPYC), summing to 3.2 min.", "r²SCAN single point with band energies, 3 runs (cell with vacuum): from 67 s (90 atoms, 12 k-points, bands at 16 k-points) to 3.0 min (180 atoms, 6 k-points, bands at 14 k-points) on 16 vCPUs (AMD EPYC), summing to 5.5 min.", "r²SCAN single point with band energies, 2 runs (30 atoms, bands at 1 k-point): 16 s (3×3×3 k-mesh) and 20 s (32 k-points) on 4 vCPUs (AMD EPYC).", "HSE06 single point with band energies (30 atoms, 3×3×3 k-mesh, bands at 1 k-point): 30 s on 16 vCPUs (AMD EPYC).", "HSE06 single point, 2 runs (60 atoms, 4 k-points, cell with vacuum): 6.8 to 13 min each on 16 vCPUs (AMD EPYC).", "HSE06 single point, unfinished (120 atoms, 4 k-points, cell with vacuum): 5.0 h on 32 vCPUs (AMD EPYC).", "Together these used 175 vCPU-hours.", "These runs were for 3 cuts of its faces together."]}}